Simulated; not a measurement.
{"formula": "Gd3ONTe2", "space_group": "Pnma", "property": "Mössbauer parameters", "of": {"nucleus": "155Gd"}, "method": {"name": "r²SCAN", "program": "dft", "known_error": "In our tests its isomer shifts missed 17 measured ones by 0.02 mm/s on average, of a range of 0.7."}, "notes": ["The parameters are for atoms at rest. Velocities are for the γ ray of 86.5 keV. The coupling is eQVzz, for the ground level's tabulated quadrupole moment Q of +1270 mb (Stone, IAEA, INDC(NDS)-0833, 2021). A site's number counts its element's sites in the structure's order.", "The isomer shift is against a source in SmPd₃, from the density at the nucleus by a straight line that is fitted to the measured shifts of 17 sites. Thirteen of those sites are in closely related silicides, and none is in an oxide. In our tests on three metals, Vzz was 0.4 to 1.6 times the measured one.", "Spin–orbit coupling is left out, which can move the gradients at and beside Gd and Te. In our tests it moved some heavy elements' by next to nothing, and Bi's in Bi₂Se₃ by over half.", "The gradients are those of the magnetic state, whose order, uneven filling of the orbitals or slight distortion can give a site a gradient or an asymmetry that the structure's symmetry forbids.", "The remaining notes are on the crystal's structure and ground state.", "The gap in r²SCAN is typically 20 to 30% too narrow, by our tests.", "r²SCAN can choose the wrong magnetic order, or give one to a crystal that really has none."], "structure": {"cell": {"a": 13.458, "b": 4.096, "c": 12.21}, "sites": [["Gd", "4c", 0.0223, 0.25, 0.1208], ["Gd", "4c", 0.189, 0.25, 0.8526], ["Gd", "4c", 0.3949, 0.25, 0.1154], ["O", "4c", 0.0404, 0.25, 0.9333], ["N", "4c", 0.3697, 0.25, 0.2894], ["Te", "4c", 0.2722, 0.25, 0.5726], ["Te", "4c", 0.4337, 0.25, 0.848]], "relaxed_in": "r²SCAN", "starting_structure": "a calculated one from the Materials Project"}, "values": {"sites": {"Gd1": {"isomer_shift_mm_per_s": 0.54, "quadrupole_coupling_mm_per_s": 8.13, "Vzz_1e21_V_per_m2": 18.5, "asymmetry": 0.34, "Vzz_axis": "at 63° to its shortest bond (to O)"}, "Gd2": {"isomer_shift_mm_per_s": 0.51, "quadrupole_coupling_mm_per_s": 9.12, "Vzz_1e21_V_per_m2": 20.7, "asymmetry": 0.76, "Vzz_axis": "at 76° to its shortest bond (to O)"}, "Gd3": {"isomer_shift_mm_per_s": 0.46, "quadrupole_coupling_mm_per_s": -8.41, "Vzz_1e21_V_per_m2": -19.1, "asymmetry": 0.3, "Vzz_axis": "towards a neighbouring N"}}, "mean_isomer_shift_mm_per_s": 0.5}, "ground_state": {"method": "r²SCAN", "program": "dft", "energy_above_hull_meV_per_atom": 0, "magnetic_order": "antiferromagnetic"}, "notes_on_the_results": {"notes": ["No hyperfine field is given, since in our tests at Eu and Gd its contact part was 3 to 8 times the whole measured field."]}, "run_times": {"this_property": ["r²SCAN single point with electric field gradients (28 atoms, 81 k-points, spin-polarised): 1.8 min on 16 vCPUs (AMD EPYC)."]}}